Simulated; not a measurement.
{"formula": "Yb2Ni12P7", "space_group": "P-6", "property": "relaxed structure and ground state", "method": {"name": "revPBE+D3", "program": "dft", "in_general": "The crystal is relaxed with density functional theory in a plane-wave PAW code, using revPBE+D3, with spin. That is revPBE, a GGA functional, with the D3(BJ) correction for dispersion forces. DFT starts from a learned potential's guess (PET-MAD or PET-OMat) where that lies near the starting structure, and from the starting structure too where the guess goes far. A few collinear magnetic orders are tried wherever a moment survives, and the relaxation keeps the starting symmetry unless such an order lowers it. All this is at 0 K, for perfectly ordered crystals, without zero-point energy, spin–orbit coupling or a Hubbard U."}, "notes": ["Yb's 4f electrons are in the valence. Functionals often place such levels poorly, and we haven't tested revPBE+D3 on them."], "values": {"volume_Å3_per_atom": 11.67, "density_g_per_cm3": 8.58, "formation_energy_eV_per_atom": -0.871, "band_gap_eV": 0.0, "magnetic_order": "none"}, "structure": {"cell": {"a": 8.911, "c": 3.565}, "sites": [["Yb", "1a", 0, 0, 0], ["Yb", "1d", "1/3", "2/3", 0.5], ["Ni", "3j", 0.1001, 0.3911, 0], ["Ni", "3j", 0.3917, 0.2127, 0], ["Ni", "3k", 0.0484, 0.7635, 0.5], ["Ni", "3k", 0.5436, 0.1172, 0.5], ["P", "1e", "2/3", "1/3", 0], ["P", "3j", 0.0764, 0.6248, 0], ["P", "3k", 0.2574, 0.0393, 0.5]], "relaxed_in": "revPBE+D3", "starting_structure": "a calculated one from the Materials Project", "before_relaxation": {"space_group": "P-6", "cell": {"a": 9.016, "c": 3.658}, "sites": [["Yb", "1a", 0, 0, 0], ["Yb", "1d", "1/3", "2/3", 0.5], ["Ni", "3j", 0.1019, 0.394, 0], ["Ni", "3j", 0.3903, 0.2104, 0], ["Ni", "3k", 0.0469, 0.764, 0.5], ["Ni", "3k", 0.5464, 0.1195, 0.5], ["P", "1e", "2/3", "1/3", 0], ["P", "3j", 0.0746, 0.6274, 0], ["P", "3k", 0.2617, 0.0375, 0.5]]}}, "notes_on_the_results": {"notes": ["Relaxed Yb₂Ni₁₂P₇: space group P-6, 21 atoms in the primitive cell, 11.67 Å³ per atom, 8.58 g/cm³", "Neighbours: Yb1 has 6 P at 2.79 Å, 12 Ni (6 at 2.95, 3 at 3.03 and 3 at 3.14 Å) and 2 Yb at 3.56 Å [YbP₆ trigonal prism; 3 more P at 3.73 Å]. Yb2 has 6 P at 2.78 Å, 9 Ni (6 at 2.90 and 3 at 3.06 Å) and 2 Yb at 3.56 Å [YbP₆ trigonal prism; 3 more P at 3.71 Å]. Ni1 and Ni3 have 4 P at 2.20 to 2.29 Å, 5 Ni at 2.46 to 2.76 Å and 3 Yb at 2.90 to 3.14 Å [NiP₄ tetrahedron, angles 103 to 113°]. Ni2 has 4 P (1 at 2.13, 1 at 2.21 and 2 at 2.27 Å), 7 Ni at 2.46 to 2.65 Å and 1 Yb at 3.03 Å [NiP₄ tetrahedron, angles 97 to 115°]. Ni4 has 5 P (1 at 2.28, 2 at 2.44 and 2 at 2.50 Å) and 9 Ni at 2.60 to 2.90 Å. P1 has 9 Ni (3 at 2.13 and 6 at 2.44 Å) [PNi₉ tricapped trigonal prism]. P2 has 7 Ni at 2.20 to 2.50 Å and 2 Yb at 2.78 Å. P3 has 7 Ni at 2.22 to 2.29 Å and 2 Yb at 2.79 Å.", "Formation energy: −0.871 eV per atom, from fcc Yb (space group Fm-3m), ferromagnetic fcc Ni (space group Fm-3m) and black P (space group Cmce; measured enthalpies usually start from red P or else from white P, which lies higher).", "Magnetism: no moments. No lower state came from starting with parallel or opposed spins.", "Band gap (revPBE+D3): none, so it is a metal. The density of states at the Fermi level, averaged over about 0.1 eV, is 0.79 per eV per atom."]}, "run_times": {"this_calculation": ["revPBE+D3 single point, 12 runs (21 atoms): from 40 s (160 k-points, light settings) to 11 min (160 k-points, spin-polarised, light settings) on 4 vCPUs, summing to 84 min.", "revPBE+D3 single point, 3 runs: from 39 s (21 atoms, 504 k-points) to 3.8 min (21 atoms, 160 k-points, spin-polarised, light settings) on 16 vCPUs, summing to 8.2 min.", "revPBE+D3 relaxation (21 atoms, 250 k-points, 6 steps): 3.9 min on 16 vCPUs (Intel Xeon).", "revPBE+D3 single point with band energies (21 atoms, 275 k-points, bands at 132 k-points): 43 s on 16 vCPUs (AMD EPYC).", "s-dftd3, D3 dispersion energies at several volumes (21 atoms): 1 s on 4 vCPUs (AMD EPYC).", "Together these used 9.0 vCPU-hours."]}}